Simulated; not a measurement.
{"formula": "Ac2CuO4", "space_group": "I4/mmm", "property": "refractive index and optical absorption", "method": {"name": "r²SCAN by independent particles, moved to HSE06's gap, without excitons, local fields, phonons or spin–orbit coupling", "program": "dft", "known_error": "We have no test on magnets, and in our tests on 54 other crystals with direct gaps over 1.2 eV, it missed the refractive index measured below the gap by 3% on average."}, "notes": ["The onsets share the error of HSE06's gap. In our tests on nine magnetic oxides of copper, HSE06's gap was always wider than the measured one, by 1.4 eV on average.", "The remaining notes are on the crystal's structure and ground state.", "r²SCAN can choose the wrong magnetic order, or give one to a crystal that really has none."], "caution": "Some of these results are doubtful; see the notes after them.", "values": {"refractive_index_at_long_wavelengths": 2.16, "electronic_permittivity": 4.67, "refractive_index_at_589_nm": 2.25, "refractive_index_at_589_nm_by_polarisation": {"across c": 2.36, "along c": 2.03}, "birefringence_at_long_wavelengths": 0.241, "birefringence_at_589_nm": 0.332, "abbe_number": 15, "onset_of_direct_absorption_at_1_per_μm_eV": 3.34, "onset_above_band_gap_eV": 0.16, "onset_of_direct_absorption_at_10_per_μm_eV": 3.48, "direct_absorption_at_589_nm_per_μm": 0, "efficiency_of_an_ideal_solar_cell_0.5_μm_thick_by_direct_absorption_percent": 1.9}, "structure": {"cell": {"a": 3.84, "c": 13.84}, "sites": [["Cu", "2a", 0, 0, 0], ["Ac", "4e", 0, 0, 0.362], ["O", "4c", 0, 0.5, 0], ["O", "4e", 0, 0, 0.1819]], "relaxed_in": "r²SCAN", "starting_structure": "a calculated one from the Alexandria database"}, "ground_state": {"method": "r²SCAN", "program": "dft", "energy_above_hull_meV_per_atom": 0, "magnetic_order": "antiferromagnetic"}, "notes_on_the_results": {"notes": ["Every transition is moved up by 2.39 eV, which makes the least direct gap 3.33 eV, as in HSE06. The band gap in HSE06 is 3.18 eV, and without phonons nothing is absorbed between the two.", "The transition across r²SCAN's least direct gap is forbidden or nearly so: its Kane energy 2|p|²/m is under 0.01 eV. No transition at that point up to 3.0 eV higher has a mean Kane energy of 1 eV.", "Some polarisation reaches 1 per μm at 3.33 eV, and at 4.22 eV all of them do, a spread of 0.89 eV. By axis, it is first reached at 3.33 eV across c and 4.22 eV along c.", "Up to 10 eV, the mean ε₂, smoothed by 0.1 eV, has peaks of 5.6 at 3.8 eV and 4.2 at 4.4 eV.", "Sunlight (AM1.5G) offers 1.1 mA/cm² above the band gap of 3.18 eV, of which a film 500 nm thick on a mirror, with no reflection at its front, absorbs 0.7 by direct transitions. With only the radiative loss of a perfect absorber with that gap, a film's efficiency would be 1.9%. That is as uncertain as the absorption near the edge.", "The shift exceeds the gap that it corrects, so the strength of the absorption near the edge is uncertain. Where that absorption is strong, the index is uncertain too, even at long wavelengths. In a magnet one shift for all transitions is crude, and those within an ion's own shell, which colour many such crystals, are missing.", "The order of its spins splits polarisations that the given structure makes alike, so the spread of the onsets is unsure, and the birefringence may owe something to that order.", "The remaining notes are on the crystal's structure and ground state.", "Without a U, the gap in r²SCAN of a compound with moments on an open d shell can be several times too narrow."]}, "run_times": {"this_property": ["HSE06 single point with band energies (14 atoms, 36 k-points, bands at 6 k-points, spin-polarised): 32 s on 32 vCPUs (Intel Xeon).", "r²SCAN single point with independent-particle optics, 2 runs (14 atoms, 200 k-points, spin-polarised): 64 s (1 k-point for the optics, 67 empty bands) and 9.0 min (92 empty bands, k·p interpolation between the k-points) on 16 vCPUs.", "Together these used 3.0 vCPU-hours."]}}